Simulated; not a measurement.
{"formula": "Ta2NbIr", "space_group": "Fm-3m", "property": "plasma frequency and Fermi velocity", "method": {"name": "r²SCAN", "program": "The DFT code and BoltzTraP2 26.3.1", "known_error": "In our tests on 28 metals, its plasma frequencies missed the measured ones by 13% in the median and were mostly too high, most of all in the magnets Fe and FeSn, at 1.7 and 2.6 times the measured."}, "notes": ["BoltzTraP2 interpolated the bands from 1661 irreducible k-points. The sums over the Fermi surface are at 300 K, without spin–orbit coupling. The plasma frequency is Drude's, unscreened. All electrons are taken to have one mean free path λ, which isn't calculated. Correlations that make electrons heavier are left out."], "caution": "The crystal's structure or ground state is in some doubt; see the notes after the results.", "structure": {"cell": {"a": 6.436}, "sites": [["Ta", "8c", 0.25, 0.25, 0.25], ["Nb", "4a", 0, 0, 0], ["Ir", "4b", 0.5, 0.5, 0.5]], "relaxed_in": "r²SCAN", "starting_structure": "a calculated one from the Materials Project"}, "values": {"plasma_frequency_eV": 3.3, "rms_fermi_velocity_1e5_m_per_s": 5.2, "resistivity_times_mean_free_path_1e-16_ohm_m2": 25.2}, "ground_state": {"method": "r²SCAN", "program": "dft", "energy_above_hull_meV_per_atom": 80, "magnetic_order": "none"}, "notes_on_the_results": {"notes": ["On their own k-mesh, these sums have 0.26 states per eV and atom at the Fermi level.", "The remaining notes are on the crystal's structure and ground state.", "The crystal lies 80 meV per atom above another structure of this formula, one from OQMD in space group Ama2."]}, "run_times": {"this_property": ["r²SCAN single point with band energies, 6 runs (4 atoms, 9×9×9 k-mesh): from 6 s (bands at 47 k-points) to 19 s (bands at 680 k-points) on 4 vCPUs, summing to 66 s.", "BoltzTraP2, band interpolation and Boltzmann transport, 5 runs (4 atoms, 4 bands): from 7 s (256 irreducible k-points) to 45 s (1,661 irreducible k-points) on 4 vCPUs (AMD EPYC), summing to 82 s.", "r²SCAN single point with band energies, 2 runs (4 atoms, 9×9×9 k-mesh, bands at 320 k-points): 10 s each on 4 vCPUs (AMD EPYC).", "r²SCAN single point with band energies (4 atoms, 9×9×9 k-mesh, bands at 1,661 k-points): 8 s on 16 vCPUs (AMD EPYC).", "Together these used 13 vCPU-minutes."]}}